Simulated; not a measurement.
{"formula": "Ba2SiO4", "space_group": "Pnma", "property": "the band gap in LAK, TASK, mTASK or HLE17, semilocal stand-ins for a hybrid", "method": {"name": "a meta-GGA made for gaps, starting from the crystal as relaxed in r²SCAN", "program": "VASP 6.6.1", "settings": {"functional": "HLE17"}, "run_in": "HLE17", "in_general": "Each meta-GGA is self-consistent on the ground state's structure and magnetic order, without spin–orbit coupling. Against measured gaps, our mean signed errors for s–p semiconductors and for insulators over 4.5 eV were: TASK +0.1 and −0.5 eV, mTASK +0.4 and +0.5, LAK −0.2 and −2.4, HLE17 −0.3 and −1.7, and r²SCAN −0.6 and −2.5. All were low for oxides with empty d shells, and TASK averaged −0.7 in oxides and fluorides. VASP gives the levels, and our own scripts find the band edges. Any check in GPAW calls Libxc through a wrapper of our own for LAK and HLE17, and makes some of its PAW files afresh.", "caveats": ["HLE17's authors scaled its exchange and correlation empirically, partly to match semiconductors' measured band gaps, and this crystal may have been among those used."]}, "structure": {"cell": {"a": 7.521, "b": 5.802, "c": 10.257}, "sites": [["Ba", "4c", 0.0086, 0.25, 0.1943], ["Ba", "4c", 0.3389, 0.25, 0.9155], ["Si", "4c", 0.272, 0.25, 0.5794], ["O", "4c", 0.194, 0.25, 0.4291], ["O", "4c", 0.4886, 0.25, 0.584], ["O", "8d", 0.1929, 0.0189, 0.6499]], "relaxed_in": "r²SCAN", "starting_structure": "a calculated one from the Materials Project"}, "values": {"band_gap_in_HLE17_in_eV": 5.81, "excess_of_the_least_direct_gap_over_the_band_gap_in_HLE17_in_eV": 0}, "notes_on_the_results": {"notes": ["Band gap in HLE17, by VASP, on the structure that r²SCAN gave: 5.81 eV, direct, at Γ.", "Band gap in r²SCAN itself, by our DFT code in the ground state: 5.40 eV, direct, at Γ."]}, "run_times": {"this_calculation": ["VASP, HLE17 ground state and band-edge search (28 atoms, 24 k-points): 12 min on 16 vCPUs (Intel Xeon)."]}}